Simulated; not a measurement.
{"formula": "Co5PtS8", "space_group": "F-43m", "property": "lattice thermal conductivity", "of": {"temperature_K": 300}, "method": {"name": "the phonons' Boltzmann equation with three-phonon, four-phonon and isotope scattering but none by electrons or spins, and wave-like tunnelling between branches, on forces from r²SCAN", "program": "The DFT code, phono3py 4.13 and FourPhonon 1.3, with our own scripts for the force constants", "known_error": "In our test on six metals, against the lattice's part in published calculations that have the electrons' scattering, three came within 15% and three were about 2 to 4 times too high, and four carbides and nitrides that we checked for their high values were 4 to 9 times too high."}, "notes": ["The conductivity is a mean over directions, for the perfect lattice as it is at 0 K, whether or not that survives to this temperature.", "The force constants were fitted to the forces in 56 randomly displaced supercells, without the long-range forces of Born charges, which need a gap.", "The forces are those of the ferromagnetic state that was calculated, at 0 K. Heat that the spins carry is left out, and so is their scattering of phonons. That scattering would lower the lattice's part, above all where the spins are disordered.", "In r²SCAN the crystal has no gap, or one of under 0.1 eV. Heat that electrons carry, which is most of a good metal's, is left out, and so is their scattering of phonons. In our test, InAs, InSb and black phosphorus, whose calculated gaps are under 0.1 eV, came within 13% of their measured conductivities. Cu, TiC and θ-TaN came within 15% of the lattice's part in published calculations that have that scattering, but W was 4 times as high. Al was about 2 to 3.5 times as high as published even without it. TiN, HfN, TaC and NbC, which were checked for their high values, were 4 to 9 times as high as published lattice parts.", "The strongest bonds set the cubic forces' share, which says little of a loosely held atom.", "The carriers' medians are weighted by the heat that each mode carries, and that of the free path needn't be the product of the other two. These medians follow whichever modes still carry the heat, so more scattering can raise them.", "Branches are counted from the lowest at each wavevector.", "The phonons' mesh has 729 wavevectors, and a listed mode's share of the heat is that of all its equivalent wavevectors together. The modes nearest Γ also stand for the longer waves that the mesh misses, so their shares, and those of the lowest frequencies, depend on the mesh.", "Tunnelling between branches is in the conductivity, and is left out of the shares of the heat and of the medians.", "The crystal is taken as perfectly ordered, and any mixing of its elements on one kind of site, as in a solid solution, would usually lower the conductivity, and greatly if their masses differ widely.", "An element's sites are numbered in the order in which the structure lists them.", "The heat capacity and the diffusivity too are the vibrations' alone.", "The supercells' electrons are smeared by 0.2 eV, which weakens any anomaly that comes from the Fermi surface.", "Wavevectors q are in the reciprocal axes of the conventional cell.", "The values leave out spin–orbit coupling.", "The remaining notes are on the crystal's structure and ground state.", "Without a U, r²SCAN can turn an insulating sulfide or selenide with moments into a metal, as r²SCAN did GaV₄S₈ in our tests, though most such metals had no gap in HSE06 either.", "r²SCAN can give a metal moments that are too large, or that the real one lacks, and can choose the wrong order."], "caution": "Some of these results are doubtful; see the notes after them.", "values": {"conductivity_W_per_m_K": 11, "isotopically_pure_conductivity_W_per_m_K": 11, "conductivity_in_100_nm_grains_W_per_m_K": 5.5, "frequency_below_which_heat_is_carried_in_100_nm_grains_cm-1": {"50%": 76, "90%": 225}, "percent_of_heat_by_the_lowest_three_branches_in_100_nm_grains": 55, "lattice_thermal_diffusivity_mm2_per_s": 4.4, "isochoric_heat_capacity_MJ_per_m3_K": 2.38, "heat_carriers": {"median_free_path_nm": 82, "median_speed_km_per_s": 2.6, "median_lifetime_ps": 25, "percent_of_heat_capacity_that_carries_half_the_heat": 0.76}, "frequency_below_which_heat_is_carried_cm-1": {"50%": 50, "90%": 186}, "percent_of_heat_by_frequency_cm-1": {"0 to 25": 19, "25 to 50": 31, "50 to 75": 21, "75 to 100": 4, "100 to 125": 6, "125 to 150": 3, "150 to 175": 4, "175 to 200": 3, "200 to 225": 3, "225 to 250": 1, "over 250": 4}, "percent_of_heat_by_branch": {"1": 25, "2": 29, "3": 21, "4": 2, "5": 3, "6": 3, "7 to 42": 17}, "modes_that_carry_the_most_heat": [{"branch": 3, "at": "q = (1/9, 1/9, 1/9)", "equivalent_wavevectors": 8, "frequency_cm-1": 38, "speed_km_per_s": 5.4, "lifetime_ps": 76, "percent_of_heat": 8.4}, {"branch": 2, "at": "q = (1/9, 1/9, 1/9)", "equivalent_wavevectors": 8, "frequency_cm-1": 18, "speed_km_per_s": 2.6, "lifetime_ps": 220, "percent_of_heat": 5.5}, {"branch": 1, "at": "q = (1/9, 1/9, 1/9)", "equivalent_wavevectors": 8, "frequency_cm-1": 18, "speed_km_per_s": 2.6, "lifetime_ps": 220, "percent_of_heat": 5.5}, {"branch": 1, "at": "q = (2/9, 0, 0)", "equivalent_wavevectors": 6, "frequency_cm-1": 23, "speed_km_per_s": 2.9, "lifetime_ps": 190, "percent_of_heat": 4.2}, {"branch": 2, "at": "q = (2/9, 0, 0)", "equivalent_wavevectors": 6, "frequency_cm-1": 23, "speed_km_per_s": 2.9, "lifetime_ps": 190, "percent_of_heat": 4.2}, {"branch": 2, "at": "q = (2/9, 2/9, 0)", "equivalent_wavevectors": 12, "frequency_cm-1": 33, "speed_km_per_s": 2.9, "lifetime_ps": 92, "percent_of_heat": 3.5}, {"branch": 2, "at": "q = (1/3, 1/9, 1/9)", "equivalent_wavevectors": 24, "frequency_cm-1": 36, "speed_km_per_s": 2.6, "lifetime_ps": 60, "percent_of_heat": 3.3}, {"branch": 3, "at": "q = (2/9, 0, 0)", "equivalent_wavevectors": 6, "frequency_cm-1": 41, "speed_km_per_s": 5.2, "lifetime_ps": 46, "percent_of_heat": 3.3}], "heat_capacity_weighted_anharmonic_linewidth_percent_of_frequency": 0.66, "cubic_forces_at_classical_thermal_displacements_percent_of_harmonic": 17, "four_phonon_percent_of_heat_carrying_phonons_scattering": 4, "tunnelling_percent_of_conductivity": 2}, "structure": {"cell": {"a": 9.466}, "sites": [["Co", "4a", 0, 0, 0], ["Co", "16e", 0.625, 0.625, 0.625], ["Pt", "4c", 0.25, 0.25, 0.25], ["S", "16e", 0.3897, 0.3897, 0.3897], ["S", "16e", 0.8641, 0.8641, 0.8641]], "relaxed_in": "r²SCAN", "starting_structure": "a guess, made by putting other elements into another crystal's structure, and relaxing or resizing it with learned potentials"}, "ground_state": {"method": "r²SCAN", "program": "dft", "energy_above_hull_meV_per_atom": 51, "magnetic_order": "ferromagnetic"}, "notes_on_the_results": {"notes": ["Its phonons live so long that scattering by electrons, which is left out, may well dominate. So the conductivity may be several times too high, and fall too fast with temperature.", "The conductivity would be 4% higher without four-phonon scattering, and 1% lower in the relaxation-time approximation.", "Our own correction for the longest sound waves, which phono3py's mesh samples poorly, gives 15% of the conductivity.", "The grains' walls are taken to scatter every phonon. The conductivity in grains includes 0.22 W/(m K) of tunnelling, which was calculated again with the walls' scattering added to the modes' widths.", "By the fitted force constants, the lowest optical mode at Γ is 103 cm⁻¹, with 67% of its kinetic energy on Pt, 18% on Co (11% on Co2) and 15% on S; and the lowest mode of the waves that double the cell, at L, is 64 cm⁻¹, moving the atoms mostly across the wavevector, with 40% of its kinetic energy on Pt, 31% on S (19% on S1 and 12% on S2) and 30% on Co (26% on Co2). A mode can be low because its atoms are heavy, so these shares needn't show which atom is held most loosely.", "A separate calculation of its harmonic spectrum, by frozen waves, found no imaginary mode at its own wavevectors."]}, "run_times": {"this_property": ["Drawing of randomly displaced supercells: 1 s on 4 vCPUs (AMD EPYC).", "r²SCAN single point, 60 runs (spin-polarised): from 33 s (42 atoms, 36 k-points) to 3.1 min (70 atoms, 50 k-points) on 16 vCPUs (AMD EPYC), summing to 84 min.", "phono3py and FourPhonon, phonon Boltzmann transport with three-phonon scattering and randomly sampled four-phonon processes, after a fit of force constants to given forces (14 atoms, 729 three-phonon q-points): 87 s on 16 vCPUs (Intel Xeon).", "Together these used 23 vCPU-hours."]}}